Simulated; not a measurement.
{"formula": "Zn2NpI8", "space_group": "C2/m", "property": "Mössbauer parameters", "of": {"nucleus": "237Np"}, "method": {"name": "r²SCAN+rVV10", "program": "dft", "known_error": "In our tests its isomer shifts missed 6 measured ones by 6 mm/s on average, of a range of 92."}, "notes": ["The parameters are for atoms at rest. They are calculated with harder PAW data than usual. Velocities are for the γ ray of 59.54 keV. The coupling is eQVzz, for the ground level's tabulated quadrupole moment Q of +3886 mb (Stone, IAEA, INDC(NDS)-0833, 2021).", "The isomer shift is against NpAl₂, from the density at the nucleus by a straight line that is fitted to the measured shifts of 6 sites. So few sites, of which only one is in a metal, make the known error itself unsure. The one of Np(VI) was missed by 16 mm/s when it was left out of the fit. We haven't compared this nucleus's calculated couplings with measured ones.", "Spin–orbit coupling is left out, which can move the gradients at and beside Np and I. In our tests it moved some heavy elements' by next to nothing, and Bi's in Bi₂Se₃ by over half.", "The gradients are those of the magnetic state, whose order, uneven filling of the orbitals or slight distortion can give a site a gradient or an asymmetry that the structure's symmetry forbids.", "The remaining notes are on the crystal's structure and ground state.", "A partly filled 5f shell has several states in r²SCAN, and a calculation can end in one that is up to 0.1 eV per atom above the lowest, with another gap and another ranking of the magnetic orders.", "The ground state's moments on neptunium are the spins alone, without the orbital moments that spin–orbit coupling brings. The real moments on neptunium, and their order, may be quite different, or they may vanish.", "r²SCAN puts the filled 5f levels of neptunium too high and the empty ones too low, so the real gap may be much wider than r²SCAN's, as it was by 1.5 to 2 eV in our tests of three dioxides.", "r²SCAN+rVV10 can choose the wrong magnetic order, or give one to a crystal that really has none."], "caution": "The crystal's structure or ground state is in some doubt; see the notes after the results.", "values": {"sites": {"Np": {"isomer_shift_mm_per_s": 3, "quadrupole_coupling_mm_per_s": null}}}, "structure": {"cell": {"a": 14.69, "b": 8.608, "c": 6.902, "beta": 91.46}, "sites": [["Zn", "4i", 0.179, 0, 0.6235], ["Np", "2a", 0, 0, 0], ["I", "4i", 0.1749, 0, 0.2385], ["I", "4i", 0.3422, 0, 0.7341], ["I", "8j", 0.0824, 0.2422, 0.7451]], "relaxed_in": "r²SCAN+rVV10", "starting_structure": "a calculated one from the Alexandria database"}, "ground_state": {"method": "r²SCAN+rVV10", "program": "dft", "energy_above_hull_meV_per_atom": 54, "magnetic_order": "antiferromagnetic", "kind_of_order_is_decided_in_this_method": false}, "notes_on_the_results": {"notes": ["At Np the calculation gives a quadrupole coupling eQVzz of −2.27 mm/s, from Vzz = −1.16 at 45° to its shortest bond (to I) and η = 0.65, with Vzz in 10²¹ V/m².", "No quadrupole coupling is given as a value, since the f shell may be partly filled, and this calculation can't be relied on for which of its orbitals are filled.", "No hyperfine field is given, since at Np it usually comes mostly from the 5f electrons' orbital moment, which needs spin–orbit coupling.", "The remaining notes are on the crystal's structure and ground state.", "The crystal's relaxation moved far from the starting structure.", "The ground state's band edges weren't searched for again with spin–orbit coupling, so its gap with that may be too wide.", "Its orders lie further apart than couplings of spins could put them, mostly by their fillings of the 5f orbitals, so the order is in doubt."]}, "run_times": {"this_property": ["r²SCAN+rVV10 single point with electric field gradients, with its SCF unconverged (22 atoms, 60 k-points, spin-polarised, 800 eV cutoff): 43 min on 32 vCPUs (Intel Xeon).", "r²SCAN+rVV10 single point with electric field gradients (22 atoms, 60 k-points, spin-polarised, 800 eV cutoff): 21 min on 32 vCPUs (AMD EPYC).", "Together these used 34 vCPU-hours."]}}